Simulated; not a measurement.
{"formula": "CaMoO4", "space_group": "I4_1/a", "property": "the optical frequencies, with the atoms that move in each", "method": {"name": "lattice dynamics at Γ, starting from the crystal as relaxed in BLYP", "program": "our DFT code", "run_in": "BLYP", "as_run": ["Our DFT code calculated the vibrations at Γ by perturbation theory in BLYP, for the relaxed crystal."], "in_general": "The harmonic frequencies at the zone centre of the primitive cell are calculated in the ground state's own method and magnetic order, for a metal or an insulator. They leave out the longitudinal shift, anharmonicity and the rest of the zone, so they can't show that a crystal is stable. Against 15 or more crystals' measurements, r²SCAN's and HSE06's highest frequency was typically 2 or 3% off, more if soft. Our DFT code gives the force constants, or VASP the forces on displaced atoms, from which our own scripts take them. The scripts impose the crystal's symmetry and the acoustic sum rule, and find the modes."}, "notes": ["Our DFT code calculated the vibrations at Γ by perturbation theory in BLYP, for the relaxed crystal."], "values": {"lowest_optical_vibration_at_Γ_in_cm⁻¹": 115, "highest_vibration_at_Γ_without_the_longitudinal_shift_in_cm⁻¹": 847}, "structure": {"origin_choice": 2, "cell": {"a": 5.34, "c": 11.723}, "sites": [["Ca", "4a", 0, 0.25, 0.125], ["Mo", "4b", 0, 0.25, 0.625], ["O", "16f", 0.1434, 0.0061, 0.7081]], "relaxed_in": "BLYP", "starting_structure": "a measured one from the Crystallography Open Database"}, "notes_on_the_results": {"notes": ["Optical vibrations at Γ in cm⁻¹, each with the element that has the largest share of its kinetic energy: 115 (73% Mo), 132 (×2, 58% Mo), 146 (×2, 94% O), 156 (77% Ca), 162 (×2, 87% Ca), 167 (×2, 77% Ca), 178 (95% Ca), 187 (100% O), 235 (×2, 93% O), 243 (84% O), 256 (100% O), 293 (×2, 83% O), 301 (100% O), 302 (98% O), 373 (95% O), 378 (×2, 92% O), 392 (100% O), 399 (97% O), 743 (82% O), 759 (×2, 79% O), 760 (×2, 77% O), 809 (78% O), 844 (100% O), 847 (100% O). In a polar crystal these are the transverse frequencies.", "Each element's frequency in cm⁻¹, if one of its atoms moved in every primitive cell, all in step, with the other atoms held, as a root mean square over sites and directions: Ca 162, Mo 378 and O 481. The root mean square of all the frequencies at Γ, with the three acoustic ones as zero, is 427 cm⁻¹."]}, "run_times": {"this_calculation": ["Our DFT code, BLYP DFPT Γ-point phonons with their ground state (12 atoms, 75 k-points): 23 s on 16 vCPUs (Intel Xeon)."]}}